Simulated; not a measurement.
{"formula": "Rb3OBr", "space_group": "Pm-3m", "property": "electric field gradients and quadrupole couplings", "method": {"name": "r²SCAN+rVV10", "program": "dft", "known_error": "In our tests on 74 crystals, 83 quadrupole couplings of various elements lay typically 10% from the measured ones, and within 25% four times in five, though small ones can be far off."}, "notes": ["The gradients are for atoms at rest. Vzz is the tensor's principal value of largest size. A coupling is the size of eQVzz/h, for the isotope's tabulated quadrupole moment Q (Stone, IAEA, INDC(NDS)-0833, 2021).", "The remaining notes are on the crystal's structure and ground state.", "A real form can lie above another if it is made at high pressure or temperature. DFT can also misrank two forms, as r²SCAN puts rutile above anatase, and hcp Co above bcc."], "caution": "The crystal's structure or ground state is in some doubt; see the notes after the results.", "values": {"sites": {"Rb": {"Vzz_1e21_V_per_m2": -21.0, "asymmetry": 0.0, "Vzz_axis": "along ⟨100⟩ (towards a neighbouring O)", "isotope": "87Rb", "quadrupole_coupling_size_MHz": 67.6, "highest_NQR_line_MHz": 33.8}, "O": {"Vzz_1e21_V_per_m2": 0.0}, "Br": {"Vzz_1e21_V_per_m2": 0.0}}}, "structure": {"cell": {"a": 5.426}, "sites": [["Rb", "3c", 0, 0.5, 0.5], ["O", "1b", 0.5, 0.5, 0.5], ["Br", "1a", 0, 0, 0]], "relaxed_in": "r²SCAN+rVV10", "starting_structure": "a calculated one from the Materials Project"}, "ground_state": {"method": "r²SCAN+rVV10", "program": "dft", "energy_above_hull_meV_per_atom": 24, "magnetic_order": "none"}, "notes_on_the_results": {"notes": ["Among the atoms of Rb, Vzz lies along 3 different directions.", "The remaining notes are on the crystal's structure and ground state.", "The crystal lies 24 meV per atom above another structure of this formula, one built by analogy with a form of Rb₃OCl, in space group Pnma.", "At its size, the gap in r²SCAN+rVV10 is typically 20 to 40% too narrow, by our tests, and can be under half the real one."]}, "run_times": {"this_property": ["r²SCAN+rVV10 single point with electric field gradients (5 atoms, 256 k-points): 4 s on 4 vCPUs (AMD EPYC)."]}}